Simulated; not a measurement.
{"formula": "BaDyFe2O5", "space_group": "Pmma", "property": "refractive index and optical absorption", "method": {"name": "r²SCAN+U by independent particles, moved to HSE06's gap, without excitons, local fields, phonons or spin–orbit coupling", "program": "our DFT code", "known_error": "We have no test on magnets or with 4f electrons held in the core, and in our tests on 54 other crystals with direct gaps over 1.2 eV, it missed the refractive index measured below the gap by 3% on average."}, "notes": ["In a magnet one shift for all transitions is crude, and those within an ion's own shell, which colour many such crystals, are missing. The 4f electrons of Dy are held in the core, so every transition from or to them is missing, and the real crystal can absorb light below these onsets.", "The onsets share the error of HSE06's gap. In our tests on 44 magnetic insulators of 3d metals, HSE06 missed the measured gap, mostly an edge of absorption, by 0.7 eV on average, and was usually too wide.", "The remaining notes are on the crystal's structure and ground state.", "Dy is calculated as trivalent, with its 4f electrons held in the core, so their moment and levels are left out. Its PAW file is pslibrary's, regenerated with an added f projector that was set by agreement with VASP.", "In our tests on oxides, the gap in r²SCAN with a U missed measured ones by 0.5 eV on average, and was about as often too wide as too narrow.", "r²SCAN+U can choose the wrong magnetic order, or give one to a crystal that really has none."], "caution": "Some of these results are doubtful; see the notes after them.", "values": {"refractive_index_at_long_wavelengths": 2.17, "electronic_permittivity": 4.7, "refractive_index_at_589_nm": 2.28, "refractive_index_at_589_nm_by_polarisation": {"along a": 2.33, "along b": 2.29, "along c": 2.23}, "birefringence_at_long_wavelengths": 0.06, "birefringence_at_589_nm": 0.106, "abbe_number": null, "onset_of_direct_absorption_at_1_per_μm_eV": 2.35, "onset_above_band_gap_eV": 0.41, "onset_of_direct_absorption_at_10_per_μm_eV": 3.25, "direct_absorption_at_589_nm_per_μm": 0.15, "efficiency_of_an_ideal_solar_cell_0.5_μm_thick_by_direct_absorption_percent": 8.1}, "structure": {"cell": {"a": 8.059, "b": 3.843, "c": 7.56}, "sites": [["Ba", "2a", 0, 0, 0], ["Dy", "2c", 0, 0, 0.5], ["Fe", "2f", 0.25, 0.5, 0.2554], ["Fe", "2f", 0.25, 0.5, 0.7306], ["O", "2e", 0.25, 0, 0.315], ["O", "2e", 0.25, 0, 0.6771], ["O", "2f", 0.25, 0.5, 0.0051], ["O", "4j", 0.0126, 0.5, 0.313]], "relaxed_in": "r²SCAN+U (U = 2.5 eV on Fe)", "starting_structure": "a measured one from the Crystallography Open Database"}, "ground_state": {"method": "r²SCAN+U", "program": "our DFT code", "energy_above_hull_meV_per_atom": 16, "magnetic_order_without_4f_moments": "antiferromagnetic"}, "notes_on_the_results": {"notes": ["Every transition is moved up by 0.57 eV, which makes the least direct gap 1.99 eV, as in HSE06. The band gap in HSE06 is 1.94 eV, and without phonons nothing is absorbed between the two.", "The transition across r²SCAN+U's least direct gap is weak: its Kane energy 2|p|²/m is 0.01 eV, as a mean over polarisations (0.04 along a, 0.00 along b and 0.00 along c). The first transition at that point whose mean Kane energy is 1 eV or more lies 2.34 eV higher.", "Direct absorption that is under 1 per μm, but can still matter in a thick piece, begins at the least direct gap of 1.99 eV.", "Some polarisation reaches 1 per μm at 2.34 eV, but from 2.63 to 3.10 eV none does, and only at 3.26 eV do they all. By axis, it is first reached at 2.34 eV along a, 2.35 eV along b and 3.18 eV along c. In between, the strongest absorption falls back to 0.06 per μm, at 2.91 eV.", "Up to 9 eV, the mean ε₂, smoothed, has peaks of 0.28 at 2.4 eV, 1.6 at 3.4 eV and 4.0 at 4.9 eV.", "Light of 589 nm lies above the direct gap, so the index there is the real part of a complex one, which we haven't tested and which can change fast with the wavelength. The mean index rises by 0.0441 from 656 to 486 nm, for an Abbe number of 29.1, which doesn't count, since the crystal absorbs at or near those wavelengths.", "Sunlight (AM1.5G) offers 15.9 mA/cm² above the band gap of 1.94 eV, of which a film 500 nm thick on a mirror, with no reflection at its front, absorbs 5.5. With only the radiative loss of a perfect absorber with that gap, a film's efficiency would be 8.1%.", "A weaker band lies below the main absorption, and the onset at 1 per μm may be either's.", "The remaining notes are on the crystal's structure and ground state.", "The lowest calculated mixture of competing phases rests on the fitted energy of Fe, with which that metal's compounds are usually off by 0.1 eV for each of its atoms, and seldom by over 0.3. Alloys and other metal-rich compounds of Fe are left out in r²SCAN+U, and one of them might lower the mixture."]}, "run_times": {"this_property": ["Our DFT code, HSE06 single point with band energies (36 atoms, 3×3×3 k-mesh, bands at 10 k-points, spin-polarised): 17 min on 32 vCPUs (AMD EPYC).", "Our DFT code, r²SCAN+U single point with independent-particle optics, 2 runs (36 atoms, 96 k-points, spin-polarised): 66 s (1 k-point for the optics, 126 empty bands) and 51 min (183 empty bands) on 16 vCPUs (AMD EPYC).", "Together these used 23 vCPU-hours."]}}